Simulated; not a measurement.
{"material": "LaGaO₃/AgSbO₃ on AgSbO₃(001)", "family": "junctions of perovskite oxides", "design": {"substrate": "AgSbO3", "face": "001", "first": "LaGaO3", "second": "AgSbO3"}, "junction": "LaGaO₃/AgSbO₃ on AgSbO₃(001)", "structure": "perovskite", "substrate": "AgSbO₃", "face": "(001)", "method": {"program": "dft", "version": "0.2.0 for most permittivities and relaxations of superlattices", "settings": "PAW at 520 eV. Each layer is relaxed in r²SCAN as a strained bulk crystal. Its band edges are those of a dielectric-dependent hybrid, which is PBE0 with its share of exact exchange set once to the inverse of the layer's electronic permittivity in r²SCAN. r²SCAN adds the shifts from a finer k-mesh and from spin–orbit coupling. The potentials at the atoms of an r²SCAN superlattice line up the two layers, whose middles are held while the interfaces relax, and the barriers are the mean of its two interfaces'."}, "check_against_measurements": {"summary": "The barrier for holes was compared with five measured junctions (Schafranek et al., 2011; Treske et al., 2015; Baniecki et al., 2017; Kim et al., 2019; Hoffmann et al., 2026), which are too few for a verdict. Two of the five are photoemission values that their authors think 0.3 and 0.4 eV too small, and two more junctions were left out since laboratories disagree. Its mean error was 0.58 eV in a value, more than the measured values' mean size of 0.34 eV, and 0.43 eV in a change between two junctions, which beats predicting no change (0.73 eV) only through one of the five. Two barriers calculated as 1.1 eV were measured as 0.16 and 0.30 eV, and one calculated as −0.54 eV as 0.15 eV. HSE06, which hadn't been chosen beforehand, did better on the same five, with 0.37 eV in a value and 0.16 eV in a change. The barrier for electrons did worse than predicting no change, with a mean error of 1.2 eV on six junctions, whose values were derived from valence offsets and gaps, or from tunnelling fits that their authors call underestimates (Kim et al., 2017 and 2019; Cho et al., 2021). Alloys and the gaps are unchecked.", "properties": {"barrier for holes": {"bar": "missed, with too few cases, an error in a change of 0.43 eV, against a bar of 0.35 and 0.73 for predicting no change, and an error in a value of 0.58 eV, against a bar of 0.17", "least_change_taken_as_resolved": "0.75 eV"}}, "failed": {"barrier for electrons": "an error in a change of 0.83 eV, against a bar of 0.13 and 0.27 for predicting no change"}}, "warnings": "An alloy is one small ordered cell, the interfaces are undoped, and the atoms don't vibrate. Whether a layer could be grown, or would relax its strain, separate or take another structure, is untested. Each bulk layer keeps a centre of inversion, so a ferroelectric is calculated unpolarised. The superlattice's free planes can polarise. In five junctions with a titanate, barring their moves in the plane changed the r²SCAN line-up by up to 0.05 eV. Relaxed in the DFT code's r²SCAN, eleven alloys' lattice constants lay from 0.1% below to 0.8% above the interpolated ones, so an alloy's strains can be out by that much. Two B cations in equal amounts are in rock-salt order, whose gap may be far from a random alloy's. The layers share an AO plane at one interface and a BO₂ plane at the other, and the barriers are the mean of the two. Those planes leave no charge even where the cations' valences differ, so any electron gas is left out.", "definitions": "The barrier for electrons is the second layer's conduction edge less the first's, and that for holes is the first's valence edge less the second's. Of the four methods, the last is the result, and the only one that the check against measurements speaks of. The substrate only sets the lattice in the plane. Strain is positive under tension, against a lattice that in an alloy is interpolated linearly between calculated ones.", "barriers_from_the_first_layer_into_the_second_eV": {"r²SCAN": {"electrons": -3.62, "holes": -0.557}, "HSE06": {"electrons": -3.973, "holes": -0.376}, "dielectric-dependent hybrid": {"electrons": -3.994, "holes": -0.733}, "that hybrid with spin–orbit coupling": {"electrons": -3.99, "holes": -0.795}}, "calculated_alignment": "straddling (type I)", "layers": [{"material": "LaGaO₃", "is_an_ordered_model_of_an_alloy": false, "strains_along_the_cell_vectors_in_the_plane_percent": [0.22, 0.22], "principal_strains_in_the_plane_percent": [0.22, 0.22], "strain_along_the_growth_percent": -0.23, "mean_bonds_A": {"Ga–O": 1.982}, "mean_B_O_B_angles_degrees": {"in the plane": 160.0, "across the plane": 157.5}, "electronic_permittivity_r2scan": 4.63, "share_of_exact_exchange": 0.216, "orbitals_of_the_edges_r2scan": {"valence": {"O 2p": 0.932, "La 5p": 0.015, "La 5d": 0.04, "La 4f": 0.008}, "conduction": {"O 2s": 0.251, "O 2p": 0.09, "Ga 4s": 0.513, "La 5s": 0.013, "La 6s": 0.073, "La 5d": 0.051, "La 4f": 0.009}}, "gap_eV": {"r²SCAN": 4.367, "HSE06": 5.398, "dielectric-dependent hybrid": 5.785, "that hybrid with spin–orbit coupling": 5.786}, "structure_before_relaxing_A": {"symbols": ["O", "O", "O", "O", "O", "O", "O", "O", "O", "O", "O", "O", "Ga", "Ga", "Ga", "Ga", "La", "La", "La", "La"], "cell": [[5.521, 0.0, 0.0], [0.0, 5.521, 0.0], [0.0, 0.0, 7.779837]], "positions": [[1.242225, 1.518275, -0.194518], [4.002725, 1.242225, 0.194518], [1.518275, 4.278775, -0.194518], [4.278775, 4.002725, 0.194518], [0.276018, 0.0, 1.944959], [2.484482, 2.7605, 1.944959], [1.242225, 1.518275, 4.084437], [4.002725, 1.242225, 3.6954], [1.518275, 4.278775, 4.084437], [4.278775, 4.002725, 3.6954], [-0.276018, 0.0, 5.834877], [3.036518, 2.7605, 5.834877], [0.0, 0.0, 0.0], [2.7605, 2.7605, 0.0], [0.0, 0.0, 3.889918], [2.7605, 2.7605, 3.889918], [2.7605, 0.0, 1.944959], [0.0, 2.7605, 1.944959], [2.7605, 0.0, 5.834877], [0.0, 2.7605, 5.834877]]}, "structure_after_relaxing_A": {"symbols": ["O", "O", "O", "O", "O", "O", "O", "O", "O", "O", "O", "O", "Ga", "Ga", "Ga", "Ga", "La", "La", "La", "La"], "cell": [[5.521, 0.0, 0.0], [0.0, 5.521, 0.0], [0.0, 0.0, 7.772119]], "positions": [[1.248173, 1.515598, 7.483627], [4.008673, 1.244902, 0.288492], [1.512327, 4.276098, 7.483627], [4.272827, 4.005402, 0.288492], [0.383222, 0.051122, 1.94303], [2.377278, 2.811622, 1.94303], [1.248173, 1.515598, 4.174552], [4.008673, 1.244902, 3.597567], [1.512327, 4.276098, 4.174552], [4.272827, 4.005402, 3.597567], [5.137778, -0.051122, 5.829089], [3.143722, 2.709378, 5.829089], [0.0, 0.0, 0.0], [2.7605, 2.7605, 0.0], [0.0, 0.0, 3.88606], [2.7605, 2.7605, 3.88606], [2.790955, -0.119147, 1.94303], [-0.030455, 2.641353, 1.94303], [2.730045, 0.119147, 5.829089], [0.030455, 2.879647, 5.829089]]}}, {"material": "AgSbO₃", "is_an_ordered_model_of_an_alloy": false, "strains_along_the_cell_vectors_in_the_plane_percent": [0.0, 0.0], "principal_strains_in_the_plane_percent": [-0.0, -0.0], "strain_along_the_growth_percent": 0.02, "mean_bonds_A": {"Sb–O": 1.999}, "mean_B_O_B_angles_degrees": {"in the plane": 155.1, "across the plane": 155.3}, "electronic_permittivity_r2scan": 6.02, "share_of_exact_exchange": 0.166, "orbitals_of_the_edges_r2scan": {"valence": {"O 2s": 0.007, "O 2p": 0.34, "Sb 5p": 0.006, "Ag 4d": 0.645}, "conduction": {"O 2s": 0.175, "O 2p": 0.364, "Sb 5s": 0.211, "Ag 5s": 0.16, "Ag 4d": 0.089}}, "gap_eV": {"r²SCAN": 0.19, "HSE06": 1.049, "dielectric-dependent hybrid": 1.058, "that hybrid with spin–orbit coupling": 1.001}, "structure_before_relaxing_A": {"symbols": ["O", "O", "O", "O", "O", "O", "O", "O", "O", "O", "O", "O", "Sb", "Sb", "Sb", "Sb", "Ag", "Ag", "Ag", "Ag"], "cell": [[5.521, 0.0, 0.0], [0.0, 5.521, 0.0], [0.0, 0.0, 7.808]], "positions": [[1.242225, 1.518275, -0.195197], [4.002725, 1.242225, 0.195197], [1.518275, 4.278775, -0.195197], [4.278775, 4.002725, 0.195197], [0.276054, 0.0, 1.952], [2.484446, 2.7605, 1.952], [1.518275, 1.242225, 4.099197], [4.278775, 1.518275, 3.708803], [1.242225, 4.002725, 4.099197], [4.002725, 4.278775, 3.708803], [-0.276054, 0.0, 5.856], [3.036554, 2.7605, 5.856], [0.0, 0.0, 0.0], [2.7605, 2.7605, 0.0], [0.0, 0.0, 3.904], [2.7605, 2.7605, 3.904], [2.7605, 0.0, 1.952], [0.0, 2.7605, 1.952], [2.7605, 0.0, 5.856], [0.0, 2.7605, 5.856]]}, "structure_after_relaxing_A": {"symbols": ["O", "O", "O", "O", "O", "O", "O", "O", "O", "O", "O", "O", "Sb", "Sb", "Sb", "Sb", "Ag", "Ag", "Ag", "Ag"], "cell": [[5.521, 0.0, 0.0], [0.0, 5.521, 0.0], [0.0, 0.035049, 7.809825]], "positions": [[1.162077, 1.632699, 7.508293], [3.922577, 1.162849, 0.301533], [1.598423, 4.393199, 7.508293], [4.358923, 3.923349, 0.301533], [0.427172, 0.008762, 1.952456], [2.333328, 2.769262, 1.952456], [1.598423, 1.180374, 4.206445], [4.358923, 1.615175, 3.60338], [1.162077, 3.940874, 4.206445], [3.922577, 4.375675, 3.60338], [5.093828, 0.026286, 5.857369], [3.187672, 2.786786, 5.857369], [0.0, -0.0, -0.0], [2.7605, 2.7605, -0.0], [0.0, 0.017524, 3.904913], [2.7605, 2.778024, 3.904913], [2.757828, 0.008762, 1.952456], [0.002672, 2.769262, 1.952456], [2.763172, 0.026286, 5.857369], [-0.002672, 2.786786, 5.857369]]}}], "superlattice": {"thicknesses_A": {"AgSbO₃": 21.5, "LaGaO₃": 25.3}, "atoms_held": [1, 3, 6, 8, 11, 14, 17, 20, 23, 26, 29, 31, 34, 36, 39, 42, 45, 48, 51, 53, 56, 59, 63, 66, 70, 73, 76, 79, 82, 85, 89, 92, 95, 98, 102, 105, 108, 111, 115, 118], "structure_before_relaxing_A": {"symbols": ["O", "O", "O", "O", "O", "O", "O", "O", "O", "O", "O", "O", "O", "O", "O", "O", "O", "O", "O", "O", "O", "O", "O", "O", "O", "O", "O", "O", "O", "O", "O", "O", "O", "Sb", "Sb", "Sb", "Sb", "Sb", "Sb", "Sb", "Sb", "Sb", "Sb", "Sb", "Ag", "Ag", "Ag", "Ag", "Ag", "Ag", "Ag", "Ag", "Ag", "Ag", "Ag", "O", "O", "O", "O", "O", "O", "O", "O", "O", "O", "O", "O", "O", "O", "O", "O", "O", "O", "O", "O", "O", "O", "O", "O", "O", "O", "O", "O", "O", "O", "O", "O", "O", "O", "O", "O", "O", "O", "O", "Ga", "Ga", "Ga", "Ga", "Ga", "Ga", "Ga", "Ga", "Ga", "Ga", "Ga", "Ga", "Ga", "La", "La", "La", "La", "La", "La", "La", "La", "La", "La", "La", "La", "La"], "cell": [[5.521, 0.0, 0.0], [0.0, 5.521, 0.0], [0.0, 0.096385, 46.736406]], "positions": [[1.162077, 1.694035, 46.434873], [1.162077, 1.632699, 7.508293], [1.162077, 1.667748, 15.318118], [3.922577, 1.197898, 8.111358], [3.922577, 1.232947, 15.921183], [1.598423, 4.454535, 46.434873], [1.598423, 4.393199, 7.508293], [1.598423, 4.428248, 15.318118], [4.358923, 3.958398, 8.111358], [4.358923, 3.993447, 15.921183], [0.427172, 0.008762, 1.952456], [0.427172, 0.043811, 9.762281], [0.427172, 0.07886, 17.572106], [2.333328, 2.769262, 1.952456], [2.333328, 2.804311, 9.762281], [2.333328, 2.83936, 17.572106], [1.598423, 1.180374, 4.206445], [1.598423, 1.215423, 12.01627], [1.598423, 1.250472, 19.826095], [4.358923, 1.615175, 3.60338], [4.358923, 1.650224, 11.413205], [4.358923, 1.685273, 19.22303], [1.162077, 3.940874, 4.206445], [1.162077, 3.975923, 12.01627], [1.162077, 4.010972, 19.826095], [3.922577, 4.375675, 3.60338], [3.922577, 4.410724, 11.413205], [3.922577, 4.445773, 19.22303], [5.093828, 0.026286, 5.857369], [5.093828, 0.061335, 13.667194], [3.187672, 2.786786, 5.857369], [3.187672, 2.821835, 13.667194], [3.187672, 2.856884, 21.477019], [0.0, 0.0, -0.0], [0.0, 0.035049, 7.809825], [0.0, 0.070098, 15.61965], [2.7605, 2.795549, 7.809825], [2.7605, 2.830598, 15.61965], [0.0, 0.017524, 3.904913], [0.0, 0.052573, 11.714738], [0.0, 0.087622, 19.524563], [2.7605, 2.778024, 3.904913], [2.7605, 2.813073, 11.714738], [2.7605, 2.848122, 19.524563], [2.757828, 0.008762, 1.952456], [2.757828, 0.043811, 9.762281], [2.757828, 0.07886, 17.572106], [0.002672, 2.769262, 1.952456], [0.002672, 2.804311, 9.762281], [0.002672, 2.83936, 17.572106], [2.763172, 0.026286, 5.857369], [2.763172, 0.061335, 13.667194], [5.518328, 2.786786, 5.857369], [5.518328, 2.821835, 13.667194], [5.518328, 2.856884, 21.477019], [1.248173, 1.611983, 23.131556], [1.248173, 1.611983, 30.903675], [1.248173, 1.611983, 38.675794], [4.008673, 1.341287, 23.70854], [4.008673, 1.341287, 31.480659], [4.008673, 1.341287, 39.252778], [4.008673, 1.244902, 0.288492], [1.512327, 4.372483, 23.131556], [1.512327, 4.372483, 30.903675], [1.512327, 4.372483, 38.675794], [4.272827, 4.101787, 23.70854], [4.272827, 4.101787, 31.480659], [4.272827, 4.101787, 39.252778], [4.272827, 4.005402, 0.288492], [0.383222, 0.147507, 25.363078], [0.383222, 0.147507, 33.135197], [0.383222, 0.147507, 40.907316], [2.377278, 2.908007, 25.363078], [2.377278, 2.908007, 33.135197], [2.377278, 2.908007, 40.907316], [1.248173, 1.611983, 27.5946], [1.248173, 1.611983, 35.366719], [1.248173, 1.611983, 43.138838], [4.008673, 1.341287, 27.017615], [4.008673, 1.341287, 34.789734], [4.008673, 1.341287, 42.561853], [1.512327, 4.372483, 27.5946], [1.512327, 4.372483, 35.366719], [1.512327, 4.372483, 43.138838], [4.272827, 4.101787, 27.017615], [4.272827, 4.101787, 34.789734], [4.272827, 4.101787, 42.561853], [5.137778, 0.045263, 21.477018], [5.137778, 5.566263, 29.249137], [5.137778, 5.566263, 37.021256], [5.137778, 5.566263, 44.793375], [3.143722, 2.805763, 29.249137], [3.143722, 2.805763, 37.021256], [3.143722, 2.805763, 44.793375], [0.0, 0.096385, 23.420048], [0.0, 0.096385, 31.192167], [0.0, 0.096385, 38.964286], [2.7605, 2.856885, 23.420048], [2.7605, 2.856885, 31.192167], [2.7605, 2.856885, 38.964286], [2.7605, 2.7605, -0.0], [0.0, 0.096385, 27.306108], [0.0, 0.096385, 35.078227], [0.0, 0.096385, 42.850346], [2.7605, 2.856885, 27.306108], [2.7605, 2.856885, 35.078227], [2.7605, 2.856885, 42.850346], [2.790955, 5.498238, 25.363078], [2.790955, 5.498238, 33.135197], [2.790955, 5.498238, 40.907316], [5.490545, 2.737738, 25.363078], [5.490545, 2.737738, 33.135197], [5.490545, 2.737738, 40.907316], [2.730045, 0.215532, 21.477018], [2.730045, 0.215532, 29.249137], [2.730045, 0.215532, 37.021256], [2.730045, 0.215532, 44.793375], [0.030455, 2.976032, 29.249137], [0.030455, 2.976032, 37.021256], [0.030455, 2.976032, 44.793375]]}, "structure_after_relaxing_A": {"symbols": ["O", "O", "O", "O", "O", "O", "O", "O", "O", "O", "O", "O", "O", "O", "O", "O", "O", "O", "O", "O", "O", "O", "O", "O", "O", "O", "O", "O", "O", "O", "O", "O", "O", "Sb", "Sb", "Sb", "Sb", "Sb", "Sb", "Sb", "Sb", "Sb", "Sb", "Sb", "Ag", "Ag", "Ag", "Ag", "Ag", "Ag", "Ag", "Ag", "Ag", "Ag", "Ag", "O", "O", "O", "O", "O", "O", "O", "O", "O", "O", "O", "O", "O", "O", "O", "O", "O", "O", "O", "O", "O", "O", "O", "O", "O", "O", "O", "O", "O", "O", "O", "O", "O", "O", "O", "O", "O", "O", "O", "Ga", "Ga", "Ga", "Ga", "Ga", "Ga", "Ga", "Ga", "Ga", "Ga", "Ga", "Ga", "Ga", "La", "La", "La", "La", "La", "La", "La", "La", "La", "La", "La", "La", "La"], "cell": [[5.521, 0.0, 0.0], [0.0, 5.521, 0.0], [0.0, 0.096385, 46.736406]], "positions": [[1.264431, 1.542898, 46.363594], [1.162077, 1.632699, 7.508293], [1.15857, 1.672121, 15.3469], [3.922577, 1.197898, 8.111358], [3.928666, 1.240089, 15.931829], [1.47818, 4.330143, 46.352479], [1.598423, 4.393199, 7.508293], [1.593291, 4.424218, 15.297748], [4.358923, 3.958398, 8.111358], [4.353814, 3.99855, 15.906998], [0.478061, -0.011146, 1.998307], [0.427172, 0.043811, 9.762281], [0.428388, -0.000978, 17.562978], [2.320607, 2.750542, 1.974507], [2.333328, 2.804311, 9.762281], [2.341482, 2.907702, 17.566753], [1.579919, 1.200607, 4.245602], [1.598423, 1.215423, 12.01627], [1.652135, 1.219, 19.761764], [4.356057, 1.60101, 3.581859], [4.358923, 1.650224, 11.413205], [4.381976, 1.696226, 19.13192], [1.179297, 3.968472, 4.249531], [1.162077, 3.975923, 12.01627], [1.237002, 4.072275, 19.923847], [3.950184, 4.369328, 3.576656], [3.922577, 4.410724, 11.413205], [3.871806, 4.516438, 19.348648], [5.074109, 0.028712, 5.874074], [5.093828, 0.061335, 13.667194], [3.195425, 2.791532, 5.851937], [3.187672, 2.821835, 13.667194], [3.148846, 2.804521, 21.418378], [0.003671, -0.018926, 0.105913], [0.0, 0.035049, 7.809825], [-0.000173, 0.068015, 15.609151], [2.7605, 2.795549, 7.809825], [2.763203, 2.833658, 15.609295], [0.005854, 0.022548, 3.939347], [0.0, 0.052573, 11.714738], [0.009278, 0.096623, 19.500854], [2.752425, 2.784026, 3.884175], [2.7605, 2.813073, 11.714738], [2.786163, 2.836126, 19.501163], [2.814817, 0.047475, 1.920488], [2.757828, 0.043811, 9.762281], [2.768179, 0.070636, 17.54898], [-0.007028, 2.77555, 1.917182], [0.002672, 2.804311, 9.762281], [0.021869, 2.858183, 17.552004], [2.757883, 0.023503, 5.852936], [2.763172, 0.061335, 13.667194], [5.513455, 2.782662, 5.852665], [5.518328, 2.821835, 13.667194], [5.534755, 2.7924, 21.704957], [1.517294, 1.305399, 23.31293], [1.248173, 1.611983, 30.903675], [1.243442, 1.618317, 38.686804], [4.158588, 1.458139, 23.742099], [4.008673, 1.341287, 31.480659], [4.006742, 1.338836, 39.255926], [3.959499, 1.155363, 0.129259], [1.331148, 4.146577, 23.209837], [1.512327, 4.372483, 30.903675], [1.518647, 4.377182, 38.686098], [4.035608, 4.303689, 23.661243], [4.272827, 4.101787, 31.480659], [4.275401, 4.098996, 39.256151], [4.358007, 3.915061, 0.1312], [0.332199, 0.053245, 25.393585], [0.383222, 0.147507, 33.135197], [0.376022, 0.137393, 40.890858], [2.403893, 2.900469, 25.394211], [2.377278, 2.908007, 33.135197], [2.390119, 2.899715, 40.908606], [1.236254, 1.62414, 27.568199], [1.248173, 1.611983, 35.366719], [1.274476, 1.56223, 43.1039], [3.999074, 1.331641, 27.05033], [4.008673, 1.341287, 34.789734], [4.043729, 1.359664, 42.584125], [1.535423, 4.393266, 27.608684], [1.512327, 4.372483, 35.366719], [1.469223, 4.331015, 43.10757], [4.299312, 4.072872, 27.055082], [4.272827, 4.101787, 34.789734], [4.244346, 4.128422, 42.583795], [5.19443, 0.227661, 21.417819], [5.143016, 5.571088, 29.259485], [5.137778, 5.566263, 37.021256], [5.181415, 5.574624, 44.805682], [3.137604, 2.799099, 29.261358], [3.143722, 2.805763, 37.021256], [3.09052, 2.802353, 44.805024], [0.007133, 0.063854, 23.455207], [0.0, 0.096385, 31.192167], [-0.001859, 0.097467, 38.95413], [2.74853, 2.799595, 23.457687], [2.7605, 2.856885, 31.192167], [2.763177, 2.857612, 38.960871], [2.761846, 2.769293, 0.121394], [-0.010582, 0.101571, 27.317542], [0.0, 0.096385, 35.078227], [0.013359, 0.082751, 42.814088], [2.769511, 2.866151, 27.318908], [2.7605, 2.856885, 35.078227], [2.74791, 2.851357, 42.858828], [2.753794, 5.561825, 25.411355], [2.790955, 5.498238, 33.135197], [2.788728, 5.505961, 40.900763], [5.501337, 2.812302, 25.317595], [5.490545, 2.737738, 33.135197], [5.497549, 2.746698, 40.902369], [2.746653, -0.020077, 21.725631], [2.732427, 0.222479, 29.255218], [2.730045, 0.215532, 37.021256], [2.740184, 0.198054, 44.757637], [0.03045, 2.977394, 29.231608], [0.030455, 2.976032, 37.021256], [-0.011135, 2.926616, 44.761425]]}}, "run_times": ["r²SCAN relaxation of a strained layer in the DFT code, 4 runs (20 atoms): 24 to 309 s each on 16 vCPUs (AMD EPYC, Intel Xeon).", "r²SCAN bands and permittivity of a strained layer in the DFT code, 2 runs (20 atoms): 71 to 84 s each on 16 vCPUs (AMD EPYC).", "r²SCAN, HSE06, dielectric-dependent hybrid and spin–orbit levels of a strained layer in the DFT code, 2 runs (20 atoms): 135 to 448 s each on 16 vCPUs (AMD EPYC, Intel Xeon).", "r²SCAN relaxation of the superlattice (120 atoms): 302 s on 16 vCPUs (Intel Xeon)."]}